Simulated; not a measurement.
{"formula": "CsScCl3", "space_group": "P6_3/mmc", "property": "optical response and colour of a metal", "method": {"name": "r²SCAN+rVV10", "program": "dft", "known_error": "In our tests on 21 metals, its reflectance near 633 nm missed the measured one by 4 percentage points in the median, but by 19 to 28 in copper, TiN and AuAl₂, and in an earlier test by 38 in VN."}, "notes": ["The spectrum is that of independent particles, without local fields or spin–orbit coupling. The free electrons' damping isn't calculated, but taken as 0.1 eV. The transitions between bands are smeared by 0.1 eV, and their lifetimes, which would smooth peaks and dips, are left out.", "A reflectance is a flat surface's at normal incidence, and the colour is that of its mirror reflection in daylight. They and ε are means over polarisations. The film is free-standing and has that mean ε, and the sunlight is AM1.5G. The sphere is far smaller than the wavelength, and a value for a range is a mean over photon energy. The dip is the lowest clear local minimum from 390 to 750 nm, and its place is only rough.", "The lowest plasmon is taken as the first energy at which ε₁ rises through zero with an ε₂ under 2, or under 5 if that zero is sharp. The strongest peak of energy loss can lie far higher.", "The remaining notes are on the crystal's structure and ground state.", "Without a U, r²SCAN+rVV10 can turn an insulating oxide or halide with moments into a metal.", "r²SCAN+rVV10 can give a metal moments that are too large, or that the real one lacks, and can choose the wrong order."], "caution": "Some of these results are doubtful; see the notes after them.", "values": {"unscreened_plasma_energy_of_free_electrons_eV": 2.15, "least_unscreened_plasma_energy_over_polarisations_eV": 0.76, "polarisation_of_plasmon_and_onset": "along c", "lowest_plasmon_eV": 1.97, "interband_onset_eV": 6.08, "width_of_clear_window_above_plasmon_eV": 4.11, "reflectance_percent": {"450 nm": 6, "550 nm": 6, "633 nm": 17, "650 nm": 22}, "permittivity_at_633_nm": {"ε1": 2.1, "ε2": 0.24}, "dip_in_reflectance": {"wavelength_nm": 530, "reflectance_percent": 6}, "interband_ε2": {"0.5 eV": 0.48, "0.75 eV": 0.26, "1 eV": 0.19, "1.25 eV": 0.21, "1.5 eV": 0.13, "2 eV": 0.19, "3 eV": 0.21, "5 eV": 0.28}, "colour_CIELAB": {"L*": 32, "a*": 18, "b*": 4, "C*": 18}, "sunlight_absorbed_by_an_opaque_piece_percent": 77, "daylight_through_a_10_nm_film_percent": 97, "width_of_hyperbolic_range_eV": 1.39, "absorption_of_a_small_sphere_in_water_um2_per_um3": {"400 to 700 nm": 1.8, "700 to 1350 nm": 17}, "mean_interband_ε2_from_800_to_2500_nm": 0.23}, "structure": {"cell": {"a": 7.368, "c": 5.904}, "sites": [["Cs", "2c", "1/3", "2/3", 0.25], ["Sc", "2a", 0, 0, 0], ["Cl", "6h", 0.8345, 0.669, 0.25]], "relaxed_in": "r²SCAN+rVV10", "starting_structure": "a measured one from the Crystallography Open Database"}, "ground_state": {"method": "r²SCAN+rVV10", "program": "dft", "energy_above_hull_meV_per_atom": 4, "magnetic_order": "ferromagnetic", "kind_of_order_is_decided_in_this_method": false}, "notes_on_the_results": {"notes": ["The free electrons' plasma energy is 2.15 eV (0.8 across c and 3.6 along c). The plasmon is given for light polarised along c, where the crystal conducts best. With the transitions between bands, the lowest plasmon lies at 1.97 eV, where that polarisation's ε₁ rises through zero and ε₂, with the free electrons' part, is 0.22. By axis, the lowest plasmons are: 0.43 eV across c and 1.97 eV along c.", "Up to 8 eV, the mean ε₂ of the transitions between bands has local peaks of 0.25 at 2.8 eV and 3.1 at 6.5 eV. For light polarised along c, the ε₂ of the transitions between bands first reaches 1 at 6.08 eV. It stays under 1 from the plasmon up to 6.08 eV, which is a clear window of 4.11 eV.", "At 633 nm, by axis, ε is 3.2 + 0.26i across c and −0.05 + 0.22i along c. Depending on the polarisation, it reflects 8% across c and 35% along c, a contrast of 27 points.", "Between 0.5 and 5 eV, a small sphere of it in water absorbs with its most prominent peak at 1.38 eV, where its cross-section for each volume is 100 μm² per μm³ and ε is −3.5 + 0.49i for the polarisation that absorbs most. The sphere's plasmon needs ε₁ near −3.5 and a small ε₂.", "From 0.51 eV to 1.90 eV the crystal is hyperbolic: ε₁ is negative for one polarisation and positive for another, and in both larger in size than ε₂. The loss matters least at 1.19 eV, where ε is 2.9 + 0.31i across c and −5.8 + 0.77i along c. Its lower end is set by the positive ε₁, and just beyond it ε is 0.82 + 0.83i across c. Its upper end is set by the negative ε₁, and just beyond it ε is −0.22 + 0.23i along c.", "These are the figures of the magnetic order that is given, and can change much with that order. The plasma energy and colour can be far off if the moments are false. Its free electrons move almost only along one direction. Such a metal often opens a gap by a Peierls distortion, which needs a larger cell or less symmetry than the relaxation allows."]}, "run_times": {"this_property": ["r²SCAN+rVV10 single point with independent-particle optics (10 atoms, 441 k-points, 86 empty bands, spin-polarised): 23 min on 16 vCPUs (AMD EPYC)."]}}